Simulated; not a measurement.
{"formula": "CaMg2Sn2", "space_group": "I4/mmm", "property": "electric field gradients and quadrupole couplings", "method": {"name": "r²SCAN", "program": "dft", "known_error": "In our tests on 74 crystals, 83 quadrupole couplings of various elements lay typically 10% from the measured ones, and within 25% four times in five, though small ones can be far off."}, "notes": ["The gradients are for atoms at rest. Vzz is the tensor's principal value of largest size. A coupling is the size of eQVzz/h, for the isotope's tabulated quadrupole moment Q (Stone, IAEA, INDC(NDS)-0833, 2021).", "Spin–orbit coupling is left out, which can move the gradients at and beside Sn. In our tests it moved some heavy elements' by next to nothing, and Bi's in Bi₂Se₃ by over half."], "caution": "Some of these results are doubtful; see the notes after them.", "structure": {"cell": {"a": 4.655, "c": 12.422}, "sites": [["Ca", "2a", 0, 0, 0], ["Mg", "4d", 0, 0.5, 0.25], ["Sn", "4e", 0, 0, 0.3863]], "relaxed_in": "r²SCAN", "starting_structure": "a calculated one from the Alexandria database"}, "values": {"sites": {"Ca": {"Vzz_1e21_V_per_m2": 0.33, "asymmetry": 0.0, "isotope": "43Ca", "quadrupole_coupling_size_MHz": 0.327, "highest_NQR_line_MHz": 0.07}, "Mg": {"Vzz_1e21_V_per_m2": -0.21, "asymmetry": 0.0, "Vzz_axis": "along c", "isotope": "25Mg", "quadrupole_coupling_size_MHz": 1.02, "highest_NQR_line_MHz": 0.305}, "Sn": {"Vzz_1e21_V_per_m2": 14.0, "asymmetry": 0.0}}}, "ground_state": {"method": "r²SCAN", "program": "dft", "energy_above_hull_meV_per_atom": 58, "magnetic_order": "none"}, "notes_on_the_results": {"notes": ["At Ca and Sn, a coarser mesh of k-points may change the gradient by up to a quarter, or by 0.04 × 10²¹ V/m² where it is small."]}, "run_times": {"this_property": ["r²SCAN single point with electric field gradients, 2 runs (5 atoms): 12 s (1,600 k-points) and 20 s (3,087 k-points) on 4 vCPUs (AMD EPYC)."]}}